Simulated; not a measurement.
{"formula": "Cs2CuCl4", "space_group": "Pnma", "property": "magnetic ground state among collinear orders", "method": {"name": "r²SCAN+rVV10", "program": "dft", "known_error": "On insulators without a U in our tests, it told rightly whether a magnet has a net moment or is an antiferromagnet in 124 of 135, missed measured ordered moments by 0.4 μB on average, and gave an order to 9 of 22 that really have none. Its competing phases and elements may have used one too. Put on one zero, their energies agreed within 0.13 meV per atom in nine of ten, but about one magnetic run in fifty ended in another state."}, "notes": ["The moments are spins alone, and a site's is that within a sphere whose radius is about 0.4 of its atom's shortest bond.", "A label such as Cl1 counts that element's sites, in the structure's order.", "A real form can lie above another if it is made at high pressure or temperature. DFT can also misrank two forms, as r²SCAN puts rutile above anatase, and hcp Co above bcc.", "Without a U, the gap in r²SCAN+rVV10 of a compound with moments on an open d shell can be several times too narrow."], "caution": "Some of these results are doubtful; see the notes after them.", "values": {"magnetic_order": "ferrimagnetic", "kind_of_order_is_decided_in_this_method": false, "net_moment_μB_per_formula_unit": 0.5, "magnetisation_T": 0.026, "site_moments_μB": {"Cu": [0.58, -0.58], "Cl1": [0.07, -0.07], "Cl2": [0.08, -0.08], "Cl3": [0.07, -0.07]}, "list_of_orders": [{"order": "spins opposed in half of the Cu–Cu pairs at 6.15 Å, all at 6.35 Å and all at 7.49 Å", "energy_meV_per_magnetic_atom": -0.7}, {"order": "spins opposed in half of the Cu–Cu pairs at 6.15 Å, half at 6.35 Å and all at 7.49 Å", "energy_meV_per_magnetic_atom": -0.7}, {"order": "spins opposed in half of the Cu–Cu pairs at 6.15 Å, none at 6.35 Å and all at 7.49 Å", "energy_meV_per_magnetic_atom": -0.7}, {"order": "spins opposed in none of the Cu–Cu pairs at 6.15 Å, all at 6.35 Å and none at 7.49 Å", "energy_meV_per_magnetic_atom": -0.4}, {"order": "spins opposed in all of the Cu–Cu pairs at 6.15 Å, none at 6.35 Å and none at 7.49 Å", "energy_meV_per_magnetic_atom": -0.4}, {"order": "the ground state's order (spins opposed in half of the Cu–Cu pairs at 6.15 Å, half at 6.35 Å and none at 7.49 Å)", "energy_meV_per_magnetic_atom": -0.2}, {"order": "parallel spins", "energy_meV_per_magnetic_atom": 0}]}, "measured": ["The measured magnetic order is antiferromagnetic, in an incommensurate spiral, at low temperature (quoted by Coldea et al., arXiv:cond-mat/0307025, 2003).", "A real order can be non-collinear, or repeat over a longer distance than any of the few arrangements that are calculated.", "Measured on Cs2CuCl4 (tetragonal layered, I4/mmm): saturation moment per atom 0.1557 μB (in the basal plane, 2 K, SQUID magnetization).", "Measured on Cs2CuCl4 (I4/mmm): saturation moment per atom 0.1457 μB (along c, 2 K, magnetometry)."], "structure": {"cell": {"a": 9.673, "b": 7.49, "c": 12.2}, "sites": [["Cs", "4c", 0.0091, 0.25, 0.1702], ["Cs", "4c", 0.1323, 0.25, 0.6059], ["Cu", "4c", 0.2308, 0.25, 0.9189], ["Cl", "4c", 0.0031, 0.25, 0.8787], ["Cl", "4c", 0.3491, 0.25, 0.077], ["Cl", "8d", 0.2067, 0.0167, 0.357]], "relaxed_in": "r²SCAN+rVV10", "starting_structure": "a measured one from the Crystallography Open Database"}, "ground_state": {"method": "r²SCAN+rVV10", "program": "dft", "energy_above_hull_meV_per_atom": 14}, "notes_on_the_results": {"notes": ["By their coarse meshes of k-points, the list's energies can be several meV off.", "The lowest orders that were compared lie within 1 meV per magnetic atom of each other, so in this method the crystal would order only below about 10 K, if at all, unless other pairs of spins couple more strongly.", "The crystal lies 14 meV per atom above another structure of this formula, one built by analogy in space group Cmce.", "The magnetic order is undecided, since the lowest states are too close to rank with confidence. One of them has opposed spins and no net moment, and the values are for another. Spins are opposed in half of the Cu–Cu pairs at 6.15 Å and in half at 6.35 Å.", "No state is clearly lower than this one, of those found from 11 collinear starts. The list's distances and energies, per Cu, are from rougher runs with fewer k-points, on the structure relaxed from parallel spins. With the full k-points, and relaxed only where that promised a gain, this state lies 0.2 meV per Cu below parallel spins. Relaxing this order promised next to no gain, so its structure is the one to which the parallel start relaxed. The gap depends on the order: in r²SCAN+rVV10 and on the same k-points, another state, with opposed spins and no net moment, has a gap that is 0.16 eV wider. The list leaves out further states, from −0.2 up."]}}